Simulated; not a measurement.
{"formula": "Tl3TiF6", "space_group": "Immm", "property": "relaxed structure and formation energy", "method": {"name": "r²SCAN+U (U = 1.4 eV on Ti)", "program": "our DFT code", "known_error": "On oxides and halides with a U in our tests, it missed measured formation enthalpies by 0.03 eV per atom and volumes by 1% on average. Its competing phases and elements may have used one too. Put on one zero, their energies agreed within 0.13 meV per atom in nine of ten, but about one magnetic run in fifty ended in another state."}, "notes": ["A learned potential took the relaxation's first steps, and DFT finished it. No distortion of lower symmetry was looked for, except any that an order of spins or orbitals brings, so the crystal may be unstable against one.", "The values with spin–orbit coupling rest on a further run, with no atom moved and the spins started along c. All the others leave it out. In our tests on six compounds, our DFT code and VASP differed by 0.01 eV per atom on average in the coupling's effect on the formation energy.", "The hull is built from a list of measured and predicted phases of these elements, in the same method. Most of those were relaxed by a learned potential and then loosely by DFT, which in a few left the potential's cell as it was.", "The energies of the metals with a U, and of O₂, F₂ and Cl₂, each have a shift that is fitted to measured formation enthalpies.", "In our tests on fluorides of Cr and Co, the method favoured the metal's higher valence by about 0.2 eV per metal atom, which bears on the energy above the hull.", "A label such as Tl1 counts that element's sites, in the structure's order.", "The formation energy is relative to hcp Tl, Ti's fitted energy and F₂'s fitted energy.", "In our tests on five chlorides and bromides, the gap in r²SCAN with a U was up to 1.5 eV too narrow. We have tested no fluoride, whose gap may be several eV too narrow.", "With spin–orbit coupling a gap in r²SCAN+U is usually too narrow, so it needn't be nearer the real one than the gap without.", "r²SCAN+U can choose the wrong magnetic order, or give one to a crystal that really has none.", "A U can give moments to a compound with one d electron that really has none, as it does the metal SrVO₃, and VO₂, whose ions really pair.", "With a U, an order of the d orbitals can distort a crystal far more than it really does."], "caution": "Some of these results are doubtful; see the notes after them.", "values": {"formation_energy_eV_per_atom": -2.63, "energy_above_hull_meV_per_atom": 51, "band_gap_eV": 1.21, "gap_is_direct": true, "least_direct_gap_eV": 1.21, "density_g_per_cm3": 6.57, "volume_Å3_per_atom": 19.6, "magnetic_order": "ferromagnetic", "kind_of_order_is_decided_in_this_method": false, "net_moment_μB_per_formula_unit": 1.0, "formation_energy_with_spin_orbit_eV_per_atom": -2.571, "band_gap_with_spin_orbit_eV": 1.01, "dimensions_of_bonding": 3, "is_polar": false, "nearest_neighbours_Å": {"Ti–F": 1.97, "Tl–F": 2.66}, "neighbours": {"Tl1": "6 F (2 at 2.66 and 4 at 2.69 Å) [TlF₆ octahedron, angles 68 to 112°]", "Tl2": "6 F (4 at 2.81 and 2 at 2.98 Å)", "Ti": "6 F (4 at 1.97 and 2 at 2.00 Å) [TiF₆ octahedron, angles 83 to 97°]", "F1": "1 Ti at 2.00 Å and 3 Tl (1 at 2.66 and 2 at 2.98 Å)", "F2": "1 Ti at 1.97 Å and 3 Tl (1 at 2.69 and 2 at 2.81 Å)"}, "shortest_distances_of_other_pairs_Å": {"Tl–Ti": 3.58, "Tl–Tl": 3.97}, "lowest_mixture_of_other_formulas": [{"formula": "Tl2TiF6", "space_group": "P-3m1", "share_of_atoms": 0.9, "formation_energy_eV_per_atom": -2.98, "structure_is_from": "the Materials Project"}, {"formula": "Tl", "share_of_atoms": 0.1}], "energy_above_that_mixture_meV_per_atom": 51}, "structure": {"cell": {"a": 5.97, "b": 7.056, "c": 9.308}, "sites": [["Tl", "2a", 0, 0, 0], ["Tl", "4j", 0.5, 0, 0.2869], ["Ti", "2c", 0.5, 0.5, 0], ["F", "4i", 0, 0, 0.2856], ["F", "8n", 0.2518, 0.3158, 0]], "relaxed_in": "r²SCAN+U (U = 1.4 eV on Ti)", "before_relaxation": {"source": "a calculated one from the Materials Project", "space_group": "Fm-3m", "cell": {"a": 9.313}, "sites": [["Tl", "4a", 0, 0, 0], ["Tl", "8c", 0.25, 0.25, 0.25], ["Ti", "4b", 0.5, 0.5, 0.5], ["F", "24e", 0.2902, 0, 0]]}}, "notes_on_the_results": {"notes": ["Another state ties with parallel spins, which are shown by convention.", "The lowest orders that were compared lie within 1 meV per magnetic atom of each other, so in this method the crystal would order only below about 10 K, if at all, unless other pairs of spins couple more strongly.", "The crystal's relaxation began in space group Fm-3m with 10 atoms in the primitive cell, and didn't keep that symmetry.", "Through its 6 F, Tl1 shares edges with 4 Tl, and corners with 4 Tl (Tl–F–Tl 90°) and 6 Ti. Through its 6 F, Tl2 shares faces with 1 Tl and 2 Ti, edges with 2 Tl, and corners with 4 Tl (Tl–F–Tl 90 to 180°). Through its 6 F, Ti shares faces with 4 Tl, and corners with 6 Tl.", "Another structure of this formula, one from the Materials Project in space group Immm too but with its atoms arranged differently, lies 6 meV per atom below the crystal. That structure has a formation energy of −2.637 eV per atom and 19.9 Å³ per atom, and is listed with 10 atoms in its primitive cell. On its own mesh of k-points, that structure's gap is 1.5 eV in r²SCAN+U (a full calculation may find another magnetic order, and a gap that differs by about 1 eV).", "The magnetic order is undecided, since the lowest states are too close to rank with confidence.", "Occupations of the d shells' natural orbitals, out of 1 for each spin, with U = 1.4 eV on Ti: Ti, majority 0.98, 0.19, 0.18, 0.10, 0.09 and minority 0.18, 0.17, 0.09, 0.08, 0.07.", "The electrons with a U may settle in several states, and this is the lowest that a search found in this cell. The orbitals with a U have less symmetry than the starting structure, and the atoms were free to follow.", "The band gap is direct, at a point near k = (0.67, 0.2, 0). Both edges of the gap belong to the majority spin. The valence bands are as high at a point near k = (0.67, 0, 0), to within 0.01 eV. Here k is in the reciprocal axes of the conventional cell."]}, "run_times": {"relaxation_and_ground_state": ["Our DFT code, r²SCAN+U single point (10 atoms, 4×4×4 k-mesh, spin-polarised): 12 s on 4 vCPUs (AMD EPYC).", "Our DFT code, r²SCAN+U search for the lowest filling of the orbitals, 3 runs (10 atoms, 16 k-points, spin-polarised, light settings): 8 to 78 s each on 4 vCPUs (AMD EPYC), summing to 2.2 min.", "Our DFT code, r²SCAN+U single point, 17 runs: from 7 s (10 atoms, 48 k-points, light settings) to 22 s (20 atoms, 64 k-points, spin-polarised, light settings) on 4 vCPUs (AMD EPYC), summing to 3.8 min.", "Our DFT code, r²SCAN+U relaxation, 4 runs (spin-polarised): from 6 s (10 atoms, 192 k-points, 2 steps) to 29 s (10 atoms, 6×6×6 k-mesh, 12 steps) on 16 vCPUs (AMD EPYC), summing to 66 s.", "Our DFT code, r²SCAN+U relaxation, 2 runs (10 atoms, 48 k-points, spin-polarised): 11 s (2 steps) and 26 s (7 steps) on 4 vCPUs (AMD EPYC).", "Our DFT code, r²SCAN+U single point with band energies, 3 runs (10 atoms, 240 k-points, spin-polarised): from 9 s (bands at 34 k-points) to 12 s (bands at 60 k-points) on 16 vCPUs (AMD EPYC), summing to 33 s.", "Our DFT code, r²SCAN+U single point with band energies (10 atoms, 45 k-points, bands at 14 k-points, spin-polarised): 12 s on 4 vCPUs (AMD EPYC).", "Our DFT code, r²SCAN+U+SOC single point with band energies, 2 runs (10 atoms, 45 k-points): 25 s (bands at 14 k-points) and 2.0 min (with a search for the band edges over many further k-points) on 16 vCPUs (AMD EPYC).", "Together these used 93 vCPU-minutes."]}}